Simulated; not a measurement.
{"property": "capture of carriers at a defect's level", "host": "crystalline InGaZnO₄, with Ga and Zn ordered in rows", "formula": "InGaZnO4", "space_group": "P2/m", "defect": "Hf on a site of In next to Li on a site of Zn", "symbol": "Hf_In–Li_Zn", "level": "(+2/+1)", "lies_on": "site 1 of In's 2 kinds (6 O at a mean 2.19 Å in the crystal)", "series": ["Capture at the levels of Hf_In–Li_Zn in crystalline InGaZnO₄, with Ga and Zn ordered in rows", "Capture at the (+2/+1) level of Hf_In in crystalline InGaZnO₄, with Ga and Zn ordered in rows, alone and with a neighbouring defect", "Capture at the (+2/+1) level of Li_Zn in crystalline InGaZnO₄, with Ga and Zn ordered in rows, alone and with a neighbouring defect"], "method": "Every value is calculated by DFT, and not measured, in our plane-wave PAW DFT code. Each is under its method's name: the screened hybrid HSE06; DD-r²SCAN, which is r²SCAN with a share of 1/ε∞ = 0.247 of unscreened exact exchange; the middle-range hybrid HISS; or plain r²SCAN, whose gap is too narrow. The cell has 168 sites, on r²SCAN's lattice, with one mean-value k-point and smooth cutoffs centred on 510 eV (HSE06 and HISS) and 540 eV (DD-r²SCAN and r²SCAN). Each charge's start came from a search of many sites, shapes and spins in r²SCAN and HSE06, on an earlier build. HSE06 relaxed those starts. To find two states that a downhill path joins, one charge's structure is then given the other charge and relaxed. Each method relaxed both states at those spins, and followed each along the line through the minima, with closed shells kept unpolarised. Lower electronic states were searched for at both minima's structures, and not at the other points. The points take a looser SCF tolerance than the default, which moved a test's energy by under 0.2 meV. Where the carrier leaves its orbital on the defect, the difference of the two curves is extended as a straight line. Levels have Kumagai and Oba's correction (Phys. Rev. B 89, 195205), and count from that method's own band edges. The ions beyond the cell are added, as a second vibration that a point charge displaces, to the relaxation energies, Huang–Rhys factors, light, barriers and cross-sections. Cross-sections follow Alkauskas, Yan and Van de Walle (Phys. Rev. B 90, 075202), on each method's anharmonic curves. All take HSE06's electron–phonon coupling with the bands within 26 meV of the edge, uncorrected for the cell's charge, and a point charge's Sommerfeld factor at HSE06's harmonic mean mass. That analysis is by our own code. There is no spin–orbit coupling, dispersion term, vibrational entropy or narrowing of the gap by vibrations.", "lab_check": {"result": "This kind missed most of the marks that were set before it was compared with measurements. Only its levels passed. The figures are HSE06's, mostly for Si, Ge and GaN, and no gate oxide or silicon nitride was checked.", "levels": "Passed in HSE06 and DD-r²SCAN, and missed in the other two. 55 of 57 were found, and missed by 0.13 eV on average (10% of the gap), and by up to 0.67. DD-r²SCAN's missed by 0.13, HISS's by 0.18 and r²SCAN's by 0.28. Differences within a host missed by 0.14 eV, which is 90% of their mean size, though those over 0.2 eV had the right sign in 93% of pairs. The only three in oxides (Ga₂O₃ and ZnO) were all about 0.4 eV too shallow (34 to 71% of their depth). HSE06's gaps of GaN and AlN are 8% too narrow, and the other hybrids' 5 to 16% too wide. Oxides' gaps may be further off.", "relaxation_energies": "Missed. 20 were too large by 0.17 eV on average (53% of the measured mean), as an offset and not a factor, and the other hybrids' were larger still. In GaN about 0.07 eV of that comes from how the measured ones are defined. Changes within a host were good to 28%, and those over 0.1 eV had the right sign in 96% of pairs. Ten phonon energies were 37% too low, largely as they leave out the ions beyond the cell.", "light": "Missed. All 16 energies were too low, by 0.45 eV on average (17%; DD-r²SCAN's missed by 12% and HISS's by 11%) and by up to 1.3 in ZnO, though changes over 0.2 eV within a host all had the right sign. Ten widths in GaN were within 11% on average, but their order was unreliable.", "cross_sections": "Missed badly. 30 of 44 got a value. The 16 that release under three times their relaxation energy were off by a median factor of 10, and by up to 10⁵. The other 14 were off by a median factor of about 6,000, and by up to 10¹⁰ or more, nearly all too low, as were all 7 at attractive centres.", "barriers": "Missed. The cross-sections' own had a value for only 11, which missed by 0.02 eV on average, or as much as their size. Of the 16 classical barriers on the curves, 8 were under 0.1 eV, and the rest were 0.12 to 2.3 eV. So a high barrier or a small cross-section here doesn't show that the real capture is slow."}, "known_error": "A random sample, of 69 levels of 25 defects, was repeated in HSE06 in a cell about twice as large, at one k-point. In gaps over 2 eV the levels moved by 0.3% of the gap on average, the relaxation energies by 1.5% of their mean and the barriers by 5% of theirs. In narrower gaps those were 1.3%, 7% and 27%, the last mostly in a few cases. Cross-sections typically moved under twofold, but at worst by over 10⁵ (in Ge). By the later, fuller set of those repeats, about one in nine distances between the minima, and one in seven Huang–Rhys factors, moved by 10% or more. Searching 26 crossings in all coordinates changed their barriers by about 20% of their mean, and lowered 5 by over 0.1 eV. In a small cell, VASP's HSE06 repeated 172 sums of the two relaxation energies to 0.3% of their mean in the wider gaps, and to 0.5% in the narrower. In one more it ended in another electronic state, and was 55% higher. A barrier that rests on an extended curve is rough. Searching 61 defects again, with three times the random moves, found a lower state at 7 of their 183 stable charges (4%).", "definitions": "Q is the mass-weighted distance along the straight line from the higher charge's minimum (x = 0) to the lower's (x = 1). A charge's relaxation energy is its energy at the other's structure above its own minimum. Its phonon energy is from the cell's curvature along Q about that minimum, and its Huang–Rhys factor counts the phonons in its relaxation. A barrier on the curves is the least classical energy at which the two states meet, with the carrier at its band's edge. Tunnelling or a crossing off the line can make a real activation energy far lower, and a repulsive centre's field adds to it. Marcus's is (released − λ)²/4λ, for the mean relaxation energy λ, where the two are within twofold. A capture is inverted if it releases more than the final charge's relaxation energy. Light's energies are vertical ones, between the level and that band's edge. They're given where they lie in the gap and both charges keep the carrier on the defect, and don't show that it glows. A width is at half height, for a Gaussian. It takes one vibration along the line for all those in the cell, and so is narrower than they would give wherever soft and stiff ones both take part. A cross-section is for direct capture by many phonons alone, into one final structure, and is the coefficient over √(3kT/m), with the density-of-states mass. It leaves out capture through excited or hydrogen-like states, other vibrations, Auger capture and light, so a real one can be far larger. The carrier is taken to be in its band, though many oxides trap holes by themselves. A host's atom between the sites, with an empty site beside it, has sometimes just swung aside by about 1 Å, with its bonds whole. A small v is a vacancy.", "notes_with_values_in_HSE06_unless_they_name_another_method": ["Some of these results are doubtful; see the notes after them."], "band_gap_eV": {"HSE06": 3.02, "DD-r²SCAN": 4.08, "HISS": 4.04, "r²SCAN": 1.79}, "level_above_valence_band_eV": {"HSE06": -0.03, "DD-r²SCAN": 0.59, "HISS": 0.47}, "distance_between_the_minima_u½Å": {"HSE06": 2.8, "DD-r²SCAN": 3.03, "HISS": 3.06}, "longest_move_of_an_atom_Å": {"HSE06": 0.16, "DD-r²SCAN": 0.18, "HISS": 0.17}, "part_of_each_relaxation_energy_from_ions_beyond_the_cell_eV": 0.26, "states": [{"charge": 2, "net_spin_μB": 2, "structure_in_HSE06": "One Li lies on a 5-fold site of Zn, with 5 O at 1.91 to 2.22 Å. One Hf lies 0.47 Å from a 6-fold site of In, with 7 O at 2.06 to 2.36 Å. Those two atoms are 3.12 Å apart.", "relaxation_is_a_rough_one_from_an_extended_curve_in": "HSE06, DD-r²SCAN and HISS", "relaxation_energy_eV": {"HSE06": 0.73, "DD-r²SCAN": 1.06, "HISS": 1.21}, "phonon_energy_meV": {"HSE06": 27, "DD-r²SCAN": 29, "HISS": 30}, "Huang_Rhys_factor": {"HSE06": 21.0, "DD-r²SCAN": 31.0, "HISS": 35.0}}, {"charge": 1, "net_spin_μB": 1, "structure_in_HSE06": "One Li lies on a 5-fold site of Zn, with 5 O at 1.97 to 2.28 Å. One Hf lies 0.47 Å from a 6-fold site of In, with 7 O at 2.04 to 2.36 Å. Those two atoms are 3.13 Å apart.", "relaxation_energy_eV": {"HSE06": 1.19, "DD-r²SCAN": 1.35, "HISS": 1.43}, "phonon_energy_meV": {"HSE06": 33, "DD-r²SCAN": 33, "HISS": 34}, "Huang_Rhys_factor": {"HSE06": 32.0, "DD-r²SCAN": 37.0, "HISS": 39.0}}], "electron_capture": {"reaction": "Hf_In–Li_Zn(+2) + e⁻ → Hf_In–Li_Zn(+1)", "centre": "attractive", "energy_released_eV": {"HSE06": 3.05, "DD-r²SCAN": 3.49, "HISS": 3.57}, "barrier_rests_on_an_extended_curve_in": "HSE06, DD-r²SCAN and HISS", "Marcus's_barrier_eV": {"HSE06": 1.14, "DD-r²SCAN": 1.07, "HISS": 0.96}, "emitted_light_eV": {"HSE06": 1.86, "DD-r²SCAN": 2.13, "HISS": 2.14}, "its_width_at_0_K_eV": {"HSE06": 0.52, "DD-r²SCAN": 0.54, "HISS": 0.56}, "doubts_on_the_cross_section": "An attractive centre often captures much faster through its hydrogen-like states.", "direct_multiphonon_cross_section_at_300_K_cm²": {"HSE06": 6.4e-23, "DD-r²SCAN": 1.7e-24, "HISS": 2.2e-24}, "its_range_among_the_hybrids_in_decades": 1.6, "in_HSE06": {"coupling_eV_per_u½Å": 0.008, "coupling_taken_at": "Hf_In–Li_Zn(+2)", "Sommerfeld_factor_at_300_K": 14.0, "coefficient_at_300_K_cm³_per_s": 1.5e-15, "cross_section_cm²": {"150 K": 1.1e-24, "450 K": 1.8e-21}, "its_activation_energy_near_300_K_eV": 0.2}}, "hole_capture": {"reaction": "Hf_In–Li_Zn(+1) + h⁺ → Hf_In–Li_Zn(+2)", "centre": "repulsive", "energy_released_eV": {"HSE06": -0.03, "DD-r²SCAN": 0.59, "HISS": 0.47}, "barrier_rests_on_an_extended_curve_in": "DD-r²SCAN", "barrier_on_the_curves_eV": {"DD-r²SCAN": 0.07}, "Marcus's_barrier_eV": {"HSE06": 0.25, "DD-r²SCAN": 0.08, "HISS": 0.14}, "absorbed_light_that_frees_the_carrier_eV": {"HSE06": 1.16, "DD-r²SCAN": 1.95, "HISS": 1.9}, "direct_multiphonon_cross_section_at_300_K_cm²": {"HSE06": 2.2e-22, "DD-r²SCAN": 7.5e-19, "HISS": 4.9e-20}, "its_range_among_the_hybrids_in_decades": 3.5, "in_HSE06": {"coupling_eV_per_u½Å": 0.022, "coupling_taken_at": "Hf_In–Li_Zn(+2)", "Sommerfeld_factor_at_300_K": 0.00055, "coefficient_at_300_K_cm³_per_s": 1.8e-15, "cross_section_cm²": {"150 K": "under 1e-24", "450 K": 1.1e-20}, "its_activation_energy_near_300_K_eV": 0.29}}, "agreement_between_methods": {"the_level_lies": {"outside the gap": "HSE06", "in the gap's lower half": "DD-r²SCAN and HISS"}, "the_lower_barrier_on_the_curves_is": {"the hole's": "HSE06, DD-r²SCAN and HISS"}, "the_electron's_capture_is": {"inverted": "HSE06, DD-r²SCAN and HISS"}, "the_hole's_capture_is": {"not inverted": "HSE06, DD-r²SCAN and HISS"}, "range_of_λ_among_the_hybrids_as_percent_of_its_mean": 31}, "atoms_in_HSE06": {"orbital_that_takes_the_carrier": "By Löwdin's projections at x = 0.5 and one k-point, which can make like atoms differ, it has 59% on O5 (mostly p) and 6% on O11 (mostly p), and 5% on the half of the atoms that is furthest from the defect.", "bonds_and_near_distances_that_change_most_Å_from_+2_to_+1": ["Zn1–O5 2.544 → 2.254", "O5–Li1 2.083 → 1.966", "Ga2–O5 1.976 → 1.867", "Ga1–O5 1.970 → 1.864", "Zn1–O13 1.933 → 2.034", "Ga2–O12 2.104 → 2.192"], "columns": "atom | place at x = 0, in Å from the defect's middle | move to x = 1, in Å | moments at x = 0 and 1, in μB | Bader charges likewise", "nearest_atoms": ["Li1 | -0.79 0.45 1.27 | -0.10 -0.06 -0.03 | 0.01 0.00 | 0.90 0.90", "Hf1 | 0.79 -0.45 -1.27 | 0.00 0.00 0.00 | 0.00 0.00 | 2.77 2.77", "O1 | 0.88 -0.43 0.97 | 0.00 0.00 -0.01 | 0.00 0.00 | -1.39 -1.38", "O2 | -0.76 2.42 1.35 | -0.01 -0.02 0.00 | 0.79 0.80 | -0.83 -0.82", "O3 | -0.97 0.48 -0.71 | 0.02 0.01 -0.03 | 0.05 0.03 | -1.34 -1.34", "O4 | 0.73 -2.46 -0.74 | 0.00 0.00 -0.01 | 0.00 0.00 | -1.34 -1.34", "O5 | -2.62 -0.55 1.41 | 0.02 0.01 0.13 | 0.76 0.00 | -0.85 -1.37", "O6 | 2.55 0.57 -0.65 | 0.00 0.00 0.00 | 0.00 0.00 | -1.35 -1.36", "O7 | 0.81 1.31 -2.62 | 0.01 0.00 -0.01 | 0.00 0.00 | -1.34 -1.34", "O8 | -0.77 0.53 3.48 | 0.03 0.02 0.03 | 0.02 0.01 | -1.33 -1.33", "O9 | 2.34 -1.34 -2.59 | 0.01 0.00 -0.01 | 0.00 0.00 | -1.34 -1.34", "O10 | -0.78 -1.38 -2.76 | -0.01 0.00 0.00 | 0.00 0.00 | -1.35 -1.36", "Zn1 | -2.47 -0.45 3.94 | -0.02 -0.02 -0.16 | 0.01 0.00 | 1.34 1.36", "Ga1 | -2.55 -2.52 1.27 | -0.01 0.13 0.02 | 0.00 0.00 | 1.99 1.99", "Ga2 | -4.28 0.50 1.28 | 0.11 -0.07 0.01 | 0.00 0.00 | 2.00 1.99", "O11 | -2.57 -2.34 3.38 | 0.00 -0.08 0.12 | 0.05 0.00 | -1.31 -1.34", "O12 | -4.16 0.41 3.38 | -0.07 0.03 0.11 | 0.04 0.00 | -1.31 -1.34", "O13 | -2.44 -0.43 5.88 | 0.01 0.00 -0.06 | 0.00 0.00 | -1.31 -1.31"]}, "curves_in_HSE06": {"columns": "x | Q in u½Å | the cell's energy in eV above its own minimum, of Hf_In–Li_Zn(+2) | of Hf_In–Li_Zn(+1). Brackets mark a point that the curve leaves out, as one charge's electrons are changing their state there or before it, and a dash one that wasn't obtained.", "points": ["-1.83 | -5.11 | 2.598 | –", "-1.35 | -3.77 | 1.401 | –", "-0.90 | -2.51 | 0.608 | –", "-0.47 | -1.32 | 0.163 | (1.404)", "0.00 | 0.00 | 0.000 | 0.932", "0.25 | 0.70 | 0.041 | 0.535", "0.50 | 1.40 | 0.150 | 0.242", "0.75 | 2.10 | 0.285 | 0.062", "1.00 | 2.80 | (0.345) | 0.000", "1.38 | 3.86 | (0.486) | 0.150", "1.75 | 4.91 | (0.930) | 0.615", "2.12 | 5.94 | (1.708) | 1.420", "2.49 | 6.96 | (2.887) | 2.629"]}, "host_crystal": {"primitive_cell_Å": ["6.6346 0.0248 0.0275", "-1.6479 2.8543 0.0000", "1.6985 0.9806 8.6074"], "supercell_matrix": [[-2, -3, 1], [0, 3, -1], [-1, -3, -1]], "nearest_image_Å": 13.2, "means_over_directions_in_r²SCAN": {"optical_permittivity": 4.05, "static_permittivity": 11.9, "mean_longitudinal_optical_phonon_meV": 70}, "masses_of_one_band_and_valley_in_HSE06": {"electron": {"density_of_states": 0.25, "harmonic_mean": 0.25}, "hole": {"density_of_states": 2.1, "harmonic_mean": 1.7}}}, "notes_on_the_results": {"notes_with_values_in_HSE06_unless_they_name_another_method": ["In the search for starts this pair at +2 lay above its separated parts at every Fermi level, so there it isn't bound, and would last only while they can't move.", "In HSE06 the level lies outside the gap, so one of the two charges would give up its carrier to a band.", "In r²SCAN a carrier spread over the cell on relaxing, so there are no values."]}, "run_times": ["HSE06 relaxation and search for lower electronic states in our DFT code, 3 runs (168 atoms): 33 to 45 s each on one H100.", "HSE06 in our DFT code: both charges' relaxations, the points of both curves, and the searches for lower electronic states (168 atoms): 345 s on one H100.", "HSE06 relaxation of the perfect supercell, and band edges in the primitive cell, in our DFT code (168 atoms): 20 s on one H200.", "HSE06 electron–phonon couplings with the band edges in our DFT code (168 atoms): 128 s on one H100.", "DD-r²SCAN in our DFT code: both charges' relaxations, the points of both curves, and the searches for lower electronic states (168 atoms): 550 s on one H100.", "DD-r²SCAN relaxation of the perfect supercell, and band edges in the primitive cell, in our DFT code (168 atoms): 27 s on one H200.", "HISS in our DFT code: both charges' relaxations, the points of both curves, and the searches for lower electronic states (168 atoms): 510 s on one H100.", "HISS relaxation of the perfect supercell, and band edges in the primitive cell, in our DFT code (168 atoms): 41 s on one H200.", "r²SCAN in our DFT code: both charges' relaxations, the points of both curves, and the searches for lower electronic states (168 atoms): 1,805 s on 32 vCPUs (AMD EPYC 9755).", "r²SCAN relaxation of the perfect supercell, and band edges in the primitive cell, in our DFT code (168 atoms): 18 s on 32 vCPUs (AMD EPYC)."]}